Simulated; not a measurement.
{"formula": "SrPd4CuIn2", "space_group": "R-3m", "property": "electric field gradients and quadrupole couplings", "method": {"name": "r²SCAN", "program": "our DFT code", "known_error": "In our tests on 74 crystals, 83 quadrupole couplings of various elements lay typically 10% from the measured ones, and within 25% four times in five, though small ones can be far off."}, "notes": ["The gradients are for atoms at rest. Vzz is the tensor's principal value of largest size. A coupling is the size of eQVzz/h, for the isotope's tabulated quadrupole moment Q (Stone, IAEA, INDC(NDS)-0833, 2021). A site's number counts its element's sites in the structure's order.", "Spin–orbit coupling is left out, which can move the gradients at and beside In. In our tests it moved some heavy elements' by next to nothing, and Bi's in Bi₂Se₃ by over half."], "caution": "Some of these results are doubtful; see the notes after them.", "values": {"sites": {"Sr": {"Vzz_1e21_V_per_m2": -5.77, "asymmetry": 0.0, "isotope": "87Sr", "quadrupole_coupling_size_MHz": 42.6, "highest_NQR_line_MHz": 7.1}, "Pd1": {"Vzz_1e21_V_per_m2": 2.48, "asymmetry": 0.0, "isotope": "105Pd", "quadrupole_coupling_size_MHz": 39.6, "highest_NQR_line_MHz": 11.9}, "Pd2": {"Vzz_1e21_V_per_m2": 2.91, "asymmetry": 0.0, "isotope": "105Pd", "quadrupole_coupling_size_MHz": 46.5, "highest_NQR_line_MHz": 13.9}, "Cu": {"Vzz_1e21_V_per_m2": -1.61, "asymmetry": 0.0, "Vzz_axis": "along c (towards a neighbouring Pd)", "isotope": "63Cu", "quadrupole_coupling_size_MHz": 8.58, "highest_NQR_line_MHz": 4.29}, "In": {"Vzz_1e21_V_per_m2": 10.2, "asymmetry": 0.0, "isotope": "115In", "quadrupole_coupling_size_MHz": 190, "highest_NQR_line_MHz": 31.6}}}, "structure": {"cell": {"a": 4.484, "c": 26.776}, "sites": [["Sr", "3a", 0, 0, 0], ["Pd", "6c", 0, 0, 0.1315], ["Pd", "6c", 0, 0, 0.4066], ["Cu", "3b", 0, 0, 0.5], ["In", "6c", 0, 0, 0.2349]], "relaxed_in": "r²SCAN", "starting_structure": "a calculated one from the Alexandria database"}, "ground_state": {"method": "r²SCAN", "program": "our DFT code", "energy_above_hull_meV_per_atom": 75, "magnetic_order": "none"}, "notes_on_the_results": {"notes": ["By Löwdin's projections, Cu's d orbitals hold 9.78 electrons, and dxy + dx²−y² − (dxz + dyz)/2 − dz² is 0.00, with z along the axis of Vzz. These counts move charge from anions to cations, so they compare only between sites with like neighbours, and to about 0.03 electron. A positive imbalance makes Vzz more positive, but uneven p orbitals, which aren't counted, often outweigh it.", "The gradient at Pd1 and Pd2 is what is left of large parts that cancel. In our repeats of gradients over 0.3 × 10²¹ V/m² that passed our other checks, our DFT code's and VASP's sizes differed by over a quarter at 3 of 36 sites of Pd and 12 of 55 of Pt.", "At Sr, Pd1, Pd2 and In, a coarser mesh of k-points may change the gradient by up to a quarter, or by 0.04 × 10²¹ V/m² where it is small."]}, "run_times": {"this_property": ["Our DFT code, r²SCAN single point with electric field gradients, 2 runs (8 atoms): 12 s (1,372 k-points) and 16 s (2,700 k-points) on 16 vCPUs (AMD EPYC).", "Our DFT code, r²SCAN single point (8 atoms, 722 k-points): 32 s on 4 vCPUs (AMD EPYC).", "Together these used 9.6 vCPU-minutes."]}}